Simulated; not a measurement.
{"formula": "C12H15NO8S", "space_group": "P2_1", "property": "spin–orbit splittings at the band edges", "method": {"name": "r²SCAN with spin–orbit coupling", "program": "dft", "known_error": "In our tests on 11 semiconductors with no atom heavier than tellurium, r²SCAN's split-off energies were typically 5% under the measured ones (in Carrier and Wei, arXiv:cond-mat/0403409), while its gaps are usually too narrow, and its spin splittings have had only one test against measurement (Sakano et al., arXiv:1205.3005)."}, "notes": ["The bands, and so the gap, were made self-consistent with spin–orbit coupling, with no atom moved.", "Coordinates of k are in the reciprocal axes of the conventional cell.", "The remaining notes are on the crystal's structure and ground state.", "In a crystal of molecules, the gap in r²SCAN+rVV10 was typically 35 to 45% narrower than by G₀W₀ in our tests."], "values": {"r²SCAN_gap_without_the_coupling_eV": 5.24, "r²SCAN_gap_with_the_coupling_eV": 5.24, "valence_top_at": "Γ", "conduction_bottom_at": "zone-boundary point k = (0, 0.5, 0.5)", "valence_spin_splitting_meV": 0, "valence_spin_splitting_coefficient_α_eV_Å": "under 0.05", "conduction_spin_splitting_meV": 0}, "structure": {"cell": {"a": 10.225, "b": 6.283, "c": 10.751, "beta": 97.76}, "sites": [["C", "2a", 0.0162, 0.0146, 0.1233], ["C", "2a", 0.0188, 0.2381, 0.1738], ["C", "2a", 0.1155, 0.4661, 0.5612], ["C", "2a", 0.1559, 0.2425, 0.8681], ["C", "2a", 0.1973, 0.6165, 0.854], ["C", "2a", 0.2038, 0.2784, 0.7419], ["C", "2a", 0.2398, 0.5881, 0.6175], ["C", "2a", 0.2679, 0.5, 0.7508], ["C", "2a", 0.2755, 0.6042, 0.3347], ["C", "2a", 0.2819, 0.4305, 0.4334], ["C", "2a", 0.3071, 0.6926, 0.9567], ["C", "2a", 0.3573, 0.235, 0.4037], ["H", "2a", 0.0255, 0.5593, 0.538], ["H", "2a", 0.0516, 0.3519, 0.1075], ["H", "2a", 0.0833, 0.2461, 0.2631], ["H", "2a", 0.0717, 0.1362, 0.8621], ["H", "2a", 0.2297, 0.7611, 0.6128], ["H", "2a", 0.2177, 0.739, 0.361], ["H", "2a", 0.2349, 0.1846, 0.9379], ["H", "2a", 0.2288, 0.5463, 0.2439], ["H", "2a", 0.2682, 0.1532, 0.7144], ["H", "2a", 0.2859, 0.8446, 0.9976], ["H", "2a", 0.3295, 0.572, 0.0295], ["H", "2a", 0.3152, 0.1671, 0.3136], ["H", "2a", 0.3541, 0.1162, 0.4773], ["H", "2a", 0.3752, 0.658, 0.3249], ["H", "2a", 0.4598, 0.2758, 0.3984], ["O", "2a", 0.0893, 0.3126, 0.6518], ["O", "2a", 0.1098, 0.904, 0.1063], ["O", "2a", 0.1136, 0.7829, 0.8051], ["O", "2a", 0.15, 0.369, 0.4527], ["O", "2a", 0.3405, 0.511, 0.5518], ["O", "2a", 0.4063, 0.493, 0.7959], ["O", "2a", 0.4335, 0.8876, 0.793], ["O", "2a", 0.4301, 0.1634, 0.0507], ["N", "2a", 0.1138, 0.4558, 0.8993], ["S", "2a", 0.4458, 0.7068, 0.8752]], "relaxed_in": "r²SCAN+rVV10", "starting_structure": "a measured one from the Crystallography Open Database"}, "ground_state": {"method": "r²SCAN+rVV10", "program": "dft", "energy_above_hull_meV_per_atom": 269, "magnetic_order": "none"}, "notes_on_the_results": {"notes": ["Without the coupling, neither edge is a threefold level that lies clear of the other bands, so no split-off energy is given.", "Spins at the valence edge: the band's two branches lie within 1 meV of each other. Near Γ they have no splitting that is linear in k, or one with a coefficient under 0.05 eV Å.", "Spins at the conduction edge: the band's two branches lie within 1 meV of each other. At the zone-boundary point k = (0, 0.5, 0.5) the level is fourfold, or nearly, so no one linear coefficient describes it."]}, "run_times": {"this_property": ["r²SCAN single point, 2 runs (74 atoms): 22 s (18 k-points) and 33 s (54 k-points) on 16 vCPUs (Intel Xeon).", "r²SCAN single point with band energies, 2 runs (74 atoms, 18 k-points): 20 s (bands at 29 k-points) and 50 s (bands at 47 k-points) on 16 vCPUs (AMD EPYC).", "r²SCAN+SOC single point with band energies (74 atoms, 18 k-points, with a search for the band edges over many further k-points): 3.6 min on 16 vCPUs (Intel Xeon).", "Together these used 92 vCPU-minutes."]}}